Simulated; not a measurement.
{"formula": "Sr2Au3Zn", "space_group": "Fmmm", "property": "Mössbauer parameters", "of": {"nucleus": "197Au"}, "method": {"name": "r²SCAN", "program": "dft", "known_error": "Those of linear gold(I) were 11 to 38% too small, and those of square-planar gold(III) up to 1.9 mm/s off, most of all where the measured one is near zero."}, "notes": ["Spin–orbit coupling is left out, which can move the gradients at and beside Au. In our tests it moved some heavy elements' by next to nothing, and Bi's in Bi₂Se₃ by over half.", "The line was fitted to shifts from −1.47 to +2.45 mm/s, so one outside that range may be further off."], "structure": {"cell": {"a": 8.078, "b": 9.311, "c": 16.083}, "sites": [["Sr", "8f", 0.25, 0.25, 0.25], ["Sr", "8g", 0.2442, 0, 0], ["Au", "8i", 0, 0, 0.1736], ["Au", "16m", 0, 0.2383, 0.4132], ["Zn", "8i", 0, 0, 0.3334]], "relaxed_in": "r²SCAN", "starting_structure": "a calculated one from the Alexandria database"}, "values": {"sites": {"Au1": {"isomer_shift_mm_per_s": null, "quadrupole_splitting_mm_per_s": 2.54, "Vzz_1e21_V_per_m2": 23.9, "asymmetry": 0.06, "Vzz_axis": "along a"}, "Au2": {"isomer_shift_mm_per_s": null, "quadrupole_splitting_mm_per_s": 2.8, "Vzz_1e21_V_per_m2": 26.4, "asymmetry": 0.03, "Vzz_axis": "along a"}}}, "ground_state": {"method": "r²SCAN", "program": "dft", "energy_above_hull_meV_per_atom": 1, "magnetic_order": "none"}, "notes_on_the_results": {"notes": ["The parameters are for atoms at rest. Velocities are for the γ ray of 77.3 keV. The splitting has the sign of eQVzz, for the ground level's tabulated quadrupole moment Q of +547 mb (Stone, IAEA, INDC(NDS)-0833, 2021). A site's number counts its element's sites in the structure's order.", "At Au1 the isomer shift comes out as +5.39 mm/s.", "At Au2 the isomer shift comes out as +5.44 mm/s.", "By Löwdin's projections in the DFT code, Au1's d orbitals hold 9.74 electrons, and dxy + dx²−y² − (dxz + dyz)/2 − dz² is −0.02, with z along the axis of Vzz; Au2's d orbitals hold 9.74 electrons, and dxy + dx²−y² − (dxz + dyz)/2 − dz² is −0.02, with z along the axis of Vzz. These counts move charge from anions to cations, so they compare only between sites with like neighbours, and to about 0.03 electron. A positive imbalance makes Vzz more positive, but uneven p orbitals, which aren't counted, often outweigh it.", "The isomer shift is against a source in Pt, from the density at the nucleus by a straight line that is fitted to the measured shifts of 12 sites. It misses those by nearly a fifth of their range, so the shift isn't given as a value."]}, "run_times": {"this_property": ["r²SCAN single point with electric field gradients (12 atoms, 720 k-points): 2.1 min on 4 vCPUs (Intel Xeon).", "r²SCAN single point with electric field gradients on a coarser k-mesh as a check (12 atoms, 288 k-points): 71 s on 4 vCPUs (Intel Xeon).", "r²SCAN single point (12 atoms, 288 k-points): 16 s on 16 vCPUs (AMD EPYC).", "Together these used 17 vCPU-minutes."]}}